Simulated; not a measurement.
{"formula": "AlOCl", "space_group": "Pmmn", "property": "relaxed structure and ground state", "method": {"name": "MS2", "program": "VASP 6.6.1", "in_general": "The crystal is relaxed with density functional theory in VASP, a plane-wave PAW code, using MS2, a meta-GGA functional, with spin. DFT starts from a learned potential's guess (PET-MAD or PET-OMat) where that lies near the starting structure, and from the starting structure too where the guess goes far. A few collinear magnetic orders are tried wherever a moment survives, and the relaxation keeps the starting symmetry unless such an order lowers it. All this is at 0 K, for perfectly ordered crystals, without zero-point energy, spin–orbit coupling, a Hubbard U or long-range dispersion forces. VASP gives the energies, forces and stresses, and our own optimiser moves the atoms and the cell, with the stress corrected for the finite cutoff. In our tests, runs on one structure settled in states up to 0.17 eV per atom apart, and volumes were up to 8% too small."}, "structure": {"origin_choice": 2, "cell": {"a": 3.141, "b": 3.623, "c": 8.309}, "sites": [["Al", "2a", 0.25, 0.25, 0.0988], ["O", "2b", 0.25, 0.75, 0.0464], ["Cl", "2b", 0.25, 0.75, 0.7004]], "relaxed_in": "MS2", "starting_structure": "a calculated one from the Materials Project", "before_relaxation": {"space_group": "Pmmn", "origin_choice": 2, "cell": {"a": 3.141, "b": 3.619, "c": 7.926}, "sites": [["Al", "2a", 0.25, 0.25, 0.1036], ["O", "2b", 0.25, 0.75, 0.0486], ["Cl", "2b", 0.25, 0.75, 0.6856]]}}, "values": {"volume_Å3_per_atom": 15.76, "density_g_per_cm3": 2.75, "formation_energy_eV_per_atom": -2.499, "band_gap_eV": 6.59, "least_direct_gap_eV": 6.83, "magnetic_order": "none"}, "notes_on_the_results": {"notes": ["Relaxed AlOCl: space group Pmmn, 6 atoms in the primitive cell, 15.76 Å³ per atom, 2.75 g/cm³", "Neighbours: Al has 4 O (2 at 1.86 and 2 at 1.98 Å) and 2 Cl at 2.29 Å [AlO₄Cl₂ octahedron, angles 82 to 105°]. O has 4 Al (2 at 1.86 and 2 at 1.98 Å). Cl has 2 Al at 2.29 Å (87° apart). The shortest Al–Al distance is 2.91 Å.", "The strongest bonds, judged by their lengths, form layers, and the shortest contact between those is Cl–Cl at 4.10 Å.", "Formation energy: −2.499 eV per atom, from fcc Al (space group Fm-3m), O₂ molecules and Cl₂ molecules.", "Magnetism: no moments survive from a start with parallel spins.", "Band gap (MS2): 6.59 eV, indirect, from a point near k = (0.48, 0, 0.21) to Γ. The least direct gap is 6.83 eV, at Γ. Here k is in the reciprocal axes of the conventional cell."]}, "run_times": {"this_calculation": ["VASP, MS2 single point (6 atoms, 60 k-points, spin-polarised, light settings): 33 s on 4 vCPUs (Intel Xeon).", "The learned potential PET-OMat, finite-difference Hessian to precondition DFT's relaxation, 2 runs (6 atoms): 8 to 12 s each on 4 vCPUs (Intel Xeon).", "VASP, MS2 relaxation, 2 runs (6 atoms): 93 s (60 k-points, 4 steps) and 2.6 min (210 k-points, 3 steps) on 4 vCPUs (Intel Xeon).", "VASP, MS2 single point with band energies (6 atoms, 100 k-points, bands at 167 k-points): 3.9 min on 4 vCPUs (Intel Xeon).", "Together these used 36 vCPU-minutes."]}}